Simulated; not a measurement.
{"property": "migration barrier, by several methods", "host": "BN", "host_structure": "zinc-blende", "defect": "interstitial Co", "charge": 1, "unpaired_electrons": 2, "definition": "The highest point of the lowest path that was found on which the guest can travel without end in at least one direction, counted from the defect's lowest form (a form is a relaxed local minimum), at a fixed charge and spin. As for diffusion in equilibrium, the path needn't pass through that form, though a guest that starts there has to get out of it first. The guest may take a host atom's site while that atom stays beside it (within 3.3 Å for the lowest form, unless the path has a lower one, and about 4.7 Å on the way, or 0.3 Å more in the larger cell). It leaves out the energy to form the defect, and any trapping at others. That path is r²SCAN's, for travel in all three dimensions. A rough first look in r²SCAN tried the charges +3, +2, +1 and 0. This one was taken as the lowest of those over part of the gap. It needn't be the stable one at a given Fermi level.", "in_every_method": "The structures are r²SCAN's, in fixed supercells on the host's r²SCAN lattice, and the other methods' values are at those. A method shares the doubts of those that it builds on. There is no zero-point, thermal or spin–orbit term, and the two functionals have no added dispersion term. The number of unpaired electrons is held. A charged cell has a uniform background, and no correction, which would nearly cancel in a barrier.", "check_against_measurements": "Only the two functionals were set against measurements of anything like this defect. The search can miss a lower form or path, which no later method would mend, and a measured barrier can include trapping or be along a harder direction.", "methods": [{"method": "r²SCAN", "program": "dft", "how": "Plane-wave PAW DFT, on the host's r²SCAN lattice, with the supercell fixed and all atoms free. Forms were relaxed from many starts and joined by climbing-image elastic bands, in r²SCAN at 420 eV, in 128 sites with one mean-value k-point. The search then went on from its low forms and hops in 432 sites with the Γ point. In all it took 121 relaxations and 94 bands in r²SCAN. r²SCAN's barrier is from single points on the deciding structures, at 520 eV with one mean-value k-point. Those runs were made earlier, and aren't among the times below.", "known_error": "It missed 10 loosely measured barriers of interstitials, most in nitrides, by 0.43 eV on average (at worst 1.15 too low).", "barrier_eV": 1.45}, {"method": "HSE06", "program": "dft", "how": "r²SCAN's value, plus the change from r²SCAN to HSE06 in self-consistent single points, in 128 sites at 520 eV with one mean-value k-point.", "known_error": "With its own structures it did about as well as r²SCAN on those.", "barrier_eV": 1.49}, {"method": "RPA+ on r²SCAN's orbitals", "program": "dft", "how": "r²SCAN's value, plus the change from r²SCAN to exact exchange with random-phase correlation and a local short-range correction, evaluated once on r²SCAN's orbitals. That is for the whole cell of 128 sites at 500 eV, without the cores' correlation, at the one k-point (½, ½, 0).", "known_error": "It wasn't checked on this sort of defect, and was no nearer than r²SCAN to other guests' measured barriers. Another k-point moved its change by up to 0.24 eV in a test with a small gap, and by 0.03 or less in four others.", "barrier_eV": 1.3, "each_run_with_its_scf": ["17.8 minutes on 32 vCPUs, with 27 GiB", "22.6 minutes on 32 vCPUs, with 27 GiB"]}, {"method": "RPA+ on HSE06's orbitals", "program": "dft", "how": "HSE06's value, plus the change from HSE06 to exact exchange with random-phase correlation and a local short-range correction, evaluated once on HSE06's orbitals. That is for the whole cell of 128 sites at 500 eV, without the cores' correlation, at the one k-point (½, ½, 0).", "known_error": "It wasn't checked on this sort of defect, and was no nearer than r²SCAN to other guests' measured barriers. Other k-points moved its change by up to 0.05 eV in five hops in Si and Ge.", "barrier_eV": 1.43, "each_run_with_its_scf": ["26.1 minutes on 32 vCPUs, with 34 GiB", "27.7 minutes on 32 vCPUs, with 34 GiB"]}, {"method": "CCSD(T) embedded in RPA+", "program": "dft", "how": "The value in RPA+ on HSE06's orbitals, plus the change when coupled cluster with singles, doubles and perturbative triples replaces it for 64 electrons on and around 1 Co, 4 B and 6 N, in the same cell and at the same k-point. It keeps about 8 to 11 virtual natural orbitals for each occupied one, with an MP2 correction for more. The rest of the crystal stays in RPA+.", "known_error": "It wasn't checked on this sort of defect, and was no nearer than r²SCAN to other guests' measured barriers. A larger region or more virtual orbitals moved it by up to 0.03 eV in five simple closed-shell hops.", "barrier_eV": 1.56, "each_run_with_its_scf_and_rpa": ["83.7 minutes on 60 vCPUs, with 93 GiB", "94.1 minutes on 60 vCPUs, with 92 GiB"]}], "warnings_in_those_runs": {"correlation_precision": "With these settings, the correlated method runs partly below double precision."}, "structures": {"about": "r²SCAN's places in the smaller cell, in Å, of the atoms near the change, at the minimum and then at the saddle, where like atoms are paired by nearness. The saddle needn't lie beside the minimum, so the arrows needn't show a single hop, and an atom's periodic image may be nearer to the guest than the place that is shown. A star marks CCSD(T)'s region.", "unit_cell_ang": [[3.61, 0.0, 0.0], [0.0, 3.61, 0.0], [0.0, 0.0, 3.61]], "supercell_ang": [[0.0, 7.219, 7.219], [7.219, 0.0, 7.219], [7.219, 7.219, 0.0]], "atoms": ["Co* 0.00 0.00 0.00 → 0.49 -0.01 -0.50", "B* 0.80 1.15 -1.08 → 0.90 1.51 -0.91", "N* 1.89 -0.03 0.16 → 2.00 -0.09 0.28", "N* -0.02 0.13 -1.90 → -0.29 -0.09 -2.01", "B* 1.05 -0.87 1.14 → 0.91 -0.93 1.14", "B* -1.16 -1.07 -0.83 → -1.14 -0.93 -0.92", "B* -1.06 1.03 1.05 → -0.98 0.92 0.97", "N* -0.14 -1.91 0.02 → -0.08 -1.83 0.07", "N* -0.08 1.96 0.03 → -0.08 1.98 0.07", "N* -0.05 0.05 1.97 → -0.05 0.03 1.90", "N* -1.97 0.02 0.07 → -1.91 0.03 0.04", "B 2.67 -0.88 -0.83 → 2.71 -0.89 -0.79", "B 0.85 -0.85 -2.68 → 0.78 -0.89 -2.71", "N 1.72 -1.75 -1.73 → 1.71 -1.76 -1.72", "B 0.82 -2.70 -0.86 → 0.83 -2.70 -0.84", "N 1.78 1.90 -1.79 → 1.81 2.00 -1.82", "B 2.68 0.95 0.99 → 2.71 0.95 1.03", "B -0.99 0.97 -2.70 → -1.03 0.95 -2.72", "B -0.99 -2.71 0.98 → -0.99 -2.68 0.98", "B 0.85 2.78 0.97 → 0.86 2.80 1.01", "B -2.81 0.95 -0.86 → -2.80 0.95 -0.85", "B 0.85 0.97 2.81 → 0.85 0.95 2.79", "B -0.98 -0.88 2.80 → -0.98 -0.87 2.79", "B -1.00 2.79 -0.87 → -1.01 2.80 -0.87", "B -2.82 -0.88 0.99 → -2.80 -0.87 0.97", "N 1.74 1.85 1.87 → 1.74 1.85 1.87", "N -1.88 1.85 -1.75 → -1.88 1.85 -1.75", "N -1.88 -1.77 1.87 → -1.88 -1.76 1.87", "B 2.66 0.94 -2.67 → 2.64 0.94 -2.65", "N -1.92 -1.81 -1.79 → -1.94 -1.82 -1.78", "N 1.78 -1.82 1.93 → 1.77 -1.82 1.93", "N -1.90 1.87 1.89 → -1.86 1.83 1.85", "N 3.54 0.04 -1.74 → 3.53 0.05 -1.73", "N 1.75 0.05 -3.57 → 1.72 0.05 -3.54"]}, "run_times": ["r²SCAN single point, in the DFT code, 2 runs (129 atoms): 15 to 16 s each on 16 vCPUs (AMD EPYC).", "HSE06 single point, in the DFT code, 2 runs (129 atoms): 68 to 77 s each on 16 vCPUs (AMD EPYC).", "RPA+ single point on r²SCAN's orbitals, in the DFT code, 2 runs (129 atoms): 1,070 to 1,359 s each on 32 vCPUs (AMD EPYC).", "RPA+ single point on HSE06's orbitals, in the DFT code, 2 runs (129 atoms): 1,567 to 1,666 s each on 32 vCPUs (AMD EPYC).", "CCSD(T) within RPA+ single point on HSE06's orbitals, in the DFT code, 2 runs (129 atoms): 5,022 to 5,645 s each on 60 vCPUs (Intel Xeon)."]}